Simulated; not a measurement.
{"formula": "ZrAl2Si", "space_group": "I4/mmm", "property": "relaxed structure and formation energy", "method": {"name": "r²SCAN", "program": "dft", "known_error": "On alloys and other crystals with few anions or none in our tests, it missed measured formation enthalpies by 0.05 eV per atom and volumes by 1.5% on average. Its competing phases and elements may have used any of our builds. Put on one zero, their energies agreed within 0.13 meV per atom in nine of ten, but about one magnetic run in fifty ended in another state."}, "notes": ["A learned potential took the relaxation's first steps, and DFT finished it. No distortion of lower symmetry was looked for, except any that an order of spins or orbitals brings, so the crystal may be unstable against one.", "The hull is built from a list of measured and predicted phases of these elements, in the same method. Most of those were relaxed by a learned potential and then loosely by DFT, which in a few left the potential's cell as it was.", "In our tests the cohesive energies of 22 transition metals missed by 0.4 eV per atom on average, and a compound carries its elements' errors in proportion.", "The states at the Fermi level are averaged over about 0.1 eV.", "The formation energy is relative to ω-Zr (lower in r²SCAN than its usual form), fcc Al and diamond Si."], "structure": {"cell": {"a": 3.84, "c": 9.042}, "sites": [["Zr", "2a", 0, 0, 0], ["Al", "4d", 0, 0.5, 0.25], ["Si", "2b", 0, 0, 0.5]], "relaxed_in": "r²SCAN", "before_relaxation": {"source": "a calculated one from the Alexandria database", "space_group": "I4/mmm", "cell": {"a": 3.853, "c": 9.104}, "sites": [["Zr", "2a", 0, 0, 0], ["Al", "4d", 0, 0.5, 0.25], ["Si", "2b", 0, 0, 0.5]]}}, "values": {"formation_energy_eV_per_atom": -0.472, "energy_above_hull_meV_per_atom": 43, "cohesive_energy_eV_per_atom": 4.86, "band_gap_eV": 0.0, "states_at_fermi_level_per_eV_per_atom": 0.41, "unenhanced_sommerfeld_coefficient_mJ_per_K2_per_mol_of_atoms": 0.96, "density_g_per_cm3": 4.32, "volume_Å3_per_atom": 16.67, "magnetic_order": "none", "dimensions_of_bonding": 3, "is_polar": false, "nearest_neighbours_Å": {"Al–Al": 2.72, "Zr–Si": 2.72}, "neighbours": {"Zr": "4 Si at 2.72 Å and 8 Al at 2.97 Å [cuboctahedron]", "Al": "4 Al at 2.72 Å, 4 Zr at 2.97 Å and 4 Si at 2.97 Å [cuboctahedron]", "Si": "4 Zr at 2.72 Å and 8 Al at 2.97 Å [cuboctahedron]"}, "shortest_distances_of_other_pairs_Å": {"Zr–Zr": 3.84, "Si–Si": 3.84}, "lowest_mixture_of_other_formulas": [{"formula": "ZrAl3", "space_group": "I4/mmm", "share_of_atoms": 0.667, "formation_energy_eV_per_atom": -0.525, "structure_is_from": "the Materials Project"}, {"formula": "ZrSi2", "space_group": "Cmcm", "share_of_atoms": 0.25, "formation_energy_eV_per_atom": -0.658, "structure_is_from": "the Materials Project"}, {"formula": "Si", "share_of_atoms": 0.083}], "energy_above_that_mixture_meV_per_atom": 43}, "notes_on_the_results": {"notes": ["Another structure of this formula, one from the Materials Project in space group I-4m2, lies 10 meV per atom above the crystal.", "The relaxed crystal is itself among the listed phases, one from Alexandria.", "No lower state came from starting with parallel or opposed spins."]}, "run_times": {"relaxation_and_ground_state": ["The learned potential PET-MAD, first guess at the structure, which DFT may not use (4 atoms): 10 s on 4 vCPUs (Intel Xeon).", "r²SCAN single point, 7 runs: from 4 s (4 atoms, 512 k-points, light settings) to 10 s (8 atoms, 256 k-points, spin-polarised, light settings) on 4 vCPUs (AMD EPYC), summing to 47 s.", "r²SCAN relaxation (4 atoms, 576 k-points, 5 steps): 9 s on 4 vCPUs (AMD EPYC).", "r²SCAN relaxation (4 atoms, 3,200 k-points, 5 steps): 7 s on 16 vCPUs (AMD EPYC).", "r²SCAN single point with band energies (4 atoms, 600 k-points, bands at 278 k-points): 7 s on 4 vCPUs (AMD EPYC).", "Together these used 6.7 vCPU-minutes."]}}